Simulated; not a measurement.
{"property": "capture of carriers at a defect's level", "host": "monoclinic HfO₂", "formula": "HfO2", "space_group": "P2_1/c", "defect": "Mg on a site of Hf next to S on a site of O", "symbol": "Mg_Hf–S_O", "level": "(0/-1)", "lies_on": "site 2 of O's 2 kinds (3 Hf at a mean 2.08 Å in the crystal)", "series": ["Capture at the levels of Mg_Hf–S_O in monoclinic HfO₂", "Capture at the (0/-1) level of Mg_Hf in monoclinic HfO₂, alone and with a neighbouring defect", "Capture at the (0/-1) level of S_O in monoclinic HfO₂, alone and with a neighbouring defect"], "method": "Every value is calculated by DFT, and not measured, in our plane-wave PAW DFT code. Each is under its method's name: the screened hybrid HSE06; DD-r²SCAN, which is r²SCAN with a share of 1/ε∞ = 0.22 of unscreened exact exchange; the middle-range hybrid HISS; or plain r²SCAN, whose gap is too narrow. The cell has 144 sites, on r²SCAN's lattice, with one mean-value k-point and smooth cutoffs centred on 510 eV (HSE06 and HISS) and 540 eV (DD-r²SCAN and r²SCAN). Each charge's start came from a search of many sites, shapes and spins in r²SCAN and HSE06, on an earlier build. HSE06 relaxed those starts. To find two states that a downhill path joins, one charge's structure is then given the other charge and relaxed. Each method relaxed both states at those spins, and followed each along the line through the minima, with closed shells kept unpolarised. Lower electronic states were searched for at both minima's structures, and not at the other points. The points take a looser SCF tolerance than the default, which moved a test's energy by under 0.2 meV. Where the carrier leaves its orbital on the defect, the difference of the two curves is extended as a straight line. Levels have Kumagai and Oba's correction (Phys. Rev. B 89, 195205), and count from that method's own band edges. The ions beyond the cell are added, as a second vibration that a point charge displaces, to the relaxation energies, Huang–Rhys factors, light, barriers and cross-sections. Cross-sections follow Alkauskas, Yan and Van de Walle (Phys. Rev. B 90, 075202), on each method's anharmonic curves. All take HSE06's electron–phonon coupling with the bands within 26 meV of the edge, uncorrected for the cell's charge, and a point charge's Sommerfeld factor at HSE06's harmonic mean mass. That analysis is by our own code. There is no spin–orbit coupling, dispersion term, vibrational entropy or narrowing of the gap by vibrations.", "lab_check": {"result": "This kind missed most of the marks that were set before it was compared with measurements. Only its levels passed. The figures are HSE06's, mostly for Si, Ge and GaN, and no gate oxide or silicon nitride was checked.", "levels": "Passed in HSE06 and DD-r²SCAN, and missed in the other two. 55 of 57 were found, and missed by 0.13 eV on average (10% of the gap), and by up to 0.67. DD-r²SCAN's missed by 0.13, HISS's by 0.18 and r²SCAN's by 0.28. Differences within a host missed by 0.14 eV, which is 90% of their mean size, though those over 0.2 eV had the right sign in 93% of pairs. The only three in oxides (Ga₂O₃ and ZnO) were all about 0.4 eV too shallow (34 to 71% of their depth). HSE06's gaps of GaN and AlN are 8% too narrow, and the other hybrids' 5 to 16% too wide. Oxides' gaps may be further off.", "relaxation_energies": "Missed. 20 were too large by 0.17 eV on average (53% of the measured mean), as an offset and not a factor, and the other hybrids' were larger still. In GaN about 0.07 eV of that comes from how the measured ones are defined. Changes within a host were good to 28%, and those over 0.1 eV had the right sign in 96% of pairs. Ten phonon energies were 37% too low, largely as they leave out the ions beyond the cell.", "light": "Missed. All 16 energies were too low, by 0.45 eV on average (17%; DD-r²SCAN's missed by 12% and HISS's by 11%) and by up to 1.3 in ZnO, though changes over 0.2 eV within a host all had the right sign. Ten widths in GaN were within 11% on average, but their order was unreliable.", "cross_sections": "Missed badly. 30 of 44 got a value. The 16 that release under three times their relaxation energy were off by a median factor of 10, and by up to 10⁵. The other 14 were off by a median factor of about 6,000, and by up to 10¹⁰ or more, nearly all too low, as were all 7 at attractive centres.", "barriers": "Missed. The cross-sections' own had a value for only 11, which missed by 0.02 eV on average, or as much as their size. Of the 16 classical barriers on the curves, 8 were under 0.1 eV, and the rest were 0.12 to 2.3 eV. So a high barrier or a small cross-section here doesn't show that the real capture is slow."}, "known_error": "A random sample, of 69 levels of 25 defects, was repeated in HSE06 in a cell about twice as large, at one k-point. In gaps over 2 eV the levels moved by 0.3% of the gap on average, the relaxation energies by 1.5% of their mean and the barriers by 5% of theirs. In narrower gaps those were 1.3%, 7% and 27%, the last mostly in a few cases. Cross-sections typically moved under twofold, but at worst by over 10⁵ (in Ge). By the later, fuller set of those repeats, about one in nine distances between the minima, and one in seven Huang–Rhys factors, moved by 10% or more. Searching 26 crossings in all coordinates changed their barriers by about 20% of their mean, and lowered 5 by over 0.1 eV. In a small cell, VASP's HSE06 repeated 172 sums of the two relaxation energies to 0.3% of their mean in the wider gaps, and to 0.5% in the narrower. In one more it ended in another electronic state, and was 55% higher. A barrier that rests on an extended curve is rough. Searching 61 defects again, with three times the random moves, found a lower state at 7 of their 183 stable charges (4%).", "definitions": "Q is the mass-weighted distance along the straight line from the higher charge's minimum (x = 0) to the lower's (x = 1). A charge's relaxation energy is its energy at the other's structure above its own minimum. Its phonon energy is from the cell's curvature along Q about that minimum, and its Huang–Rhys factor counts the phonons in its relaxation. A barrier on the curves is the least classical energy at which the two states meet, with the carrier at its band's edge. Tunnelling or a crossing off the line can make a real activation energy far lower, and a repulsive centre's field adds to it. Marcus's is (released − λ)²/4λ, for the mean relaxation energy λ, where the two are within twofold. A capture is inverted if it releases more than the final charge's relaxation energy. Light's energies are vertical ones, between the level and that band's edge. They're given where they lie in the gap and both charges keep the carrier on the defect, and don't show that it glows. A width is at half height, for a Gaussian. It takes one vibration along the line for all those in the cell, and so is narrower than they would give wherever soft and stiff ones both take part. A cross-section is for direct capture by many phonons alone, into one final structure, and is the coefficient over √(3kT/m), with the density-of-states mass. It leaves out capture through excited or hydrogen-like states, other vibrations, Auger capture and light, so a real one can be far larger. The carrier is taken to be in its band, though many oxides trap holes by themselves. A host's atom between the sites, with an empty site beside it, has sometimes just swung aside by about 1 Å, with its bonds whole. A small v is a vacancy.", "notes_with_values_in_HSE06_unless_they_name_another_method": ["In this host HSE06 traps a hole with no defect, about 0.11 eV from its band's edge. So a defect binds one only by as much as its level is deeper than that.", "Some of these results are doubtful; see the notes after them."], "band_gap_eV": {"HSE06": 5.72, "DD-r²SCAN": 6.58, "HISS": 6.58, "r²SCAN": 4.59}, "level_above_valence_band_eV": {"HSE06": 3.12, "DD-r²SCAN": 3.46, "HISS": 3.77, "r²SCAN": 2.16}, "distance_between_the_minima_u½Å": {"HSE06": 3.84, "DD-r²SCAN": 3.8, "HISS": 3.78, "r²SCAN": 4.06}, "longest_move_of_an_atom_Å": {"HSE06": 0.38, "DD-r²SCAN": 0.38, "HISS": 0.38, "r²SCAN": 0.39}, "part_of_each_relaxation_energy_from_ions_beyond_the_cell_eV": 0.28, "states": [{"charge": 0, "net_spin_μB": 0, "structure_in_HSE06": "One Mg lies 0.47 Å from a 7-fold site of Hf, with 4 O at 1.95 to 2.27 Å and 1 S at 2.41 Å. One S lies between the sites, with 1 O at 1.68 Å, 1 Mg at 2.41 Å and 2 Hf at 2.53 to 2.67 Å. A 3-fold site of O is empty, 2.44 Å from the Mg and 1.14 Å from the S. Those two atoms are 2.41 Å apart.", "relaxation_energy_eV": {"HSE06": 2.43, "DD-r²SCAN": 2.51, "HISS": 2.75, "r²SCAN": 2.06}, "phonon_energy_meV": {"HSE06": 53, "DD-r²SCAN": 54, "HISS": 56, "r²SCAN": 50}, "Huang_Rhys_factor": {"HSE06": 44.0, "DD-r²SCAN": 45.0, "HISS": 47.0, "r²SCAN": 39.0}}, {"charge": -1, "net_spin_μB": 1, "structure_in_HSE06": "One Mg lies 0.52 Å from a 7-fold site of Hf, with 4 O at 1.95 to 2.21 Å and 1 S at 2.36 Å. One S lies 0.80 Å from a 3-fold site of O, with 5 O at 2.31 to 2.90 Å, 1 Mg at 2.36 Å and 3 Hf at 2.47 to 2.88 Å. Those two atoms are 2.36 Å apart.", "relaxation_energy_eV": {"HSE06": 2.16, "DD-r²SCAN": 2.27, "HISS": 2.29, "r²SCAN": 2.16}, "phonon_energy_meV": {"HSE06": 31, "DD-r²SCAN": 32, "HISS": 32, "r²SCAN": 27}, "Huang_Rhys_factor": {"HSE06": 65.0, "DD-r²SCAN": 66.0, "HISS": 66.0, "r²SCAN": 72.0}}], "electron_capture": {"reaction": "Mg_Hf–S_O(0) + e⁻ → Mg_Hf–S_O(-1)", "centre": "neutral", "energy_released_eV": {"HSE06": 2.6, "DD-r²SCAN": 3.12, "HISS": 2.8, "r²SCAN": 2.42}, "barrier_rests_on_an_extended_curve_in": "HSE06 and r²SCAN", "barrier_on_the_curves_eV": {"HSE06": 0.05, "HISS": 0.07, "r²SCAN": 0.02}, "Marcus's_barrier_eV": {"HSE06": 0.01, "DD-r²SCAN": 0.06, "HISS": 0.01, "r²SCAN": 0.01}, "emitted_light_eV": {"HSE06": 0.43, "DD-r²SCAN": 0.84, "HISS": 0.51, "r²SCAN": 0.27}, "its_width_at_0_K_eV": {"DD-r²SCAN": 0.61}, "absorbed_light_that_frees_the_carrier_eV": {"HSE06": 5.03, "DD-r²SCAN": 5.62, "HISS": 5.55, "r²SCAN": 4.48}, "direct_multiphonon_cross_section_at_300_K_cm²": {"HSE06": 3e-17, "DD-r²SCAN": 1.4e-18, "HISS": 1.9e-17, "r²SCAN": 6.8e-17}, "its_range_among_the_hybrids_in_decades": 1.3, "in_HSE06": {"coupling_eV_per_u½Å": 0.0016, "coupling_taken_at": "Mg_Hf–S_O(-1)", "Sommerfeld_factor_at_300_K": 1.0, "coefficient_at_300_K_cm³_per_s": 2.8e-10, "cross_section_cm²": {"150 K": 3.8e-17, "450 K": 2.8e-17}, "its_activation_energy_near_300_K_eV": -0.01}}, "hole_capture": {"reaction": "Mg_Hf–S_O(-1) + h⁺ → Mg_Hf–S_O(0)", "centre": "attractive", "energy_released_eV": {"HSE06": 3.12, "DD-r²SCAN": 3.46, "HISS": 3.77, "r²SCAN": 2.16}, "barrier_rests_on_an_extended_curve_in": "r²SCAN", "barrier_on_the_curves_eV": {"r²SCAN": 0.0}, "Marcus's_barrier_eV": {"HSE06": 0.07, "DD-r²SCAN": 0.12, "HISS": 0.16, "r²SCAN": 0.0}, "emitted_light_eV": {"HSE06": 0.69, "DD-r²SCAN": 0.96, "HISS": 1.03, "r²SCAN": 0.1}, "its_width_at_0_K_eV": {"DD-r²SCAN": 0.59, "HISS": 0.64}, "absorbed_light_that_frees_the_carrier_eV": {"HSE06": 5.29, "DD-r²SCAN": 5.74, "HISS": 6.07, "r²SCAN": 4.32}, "doubts_on_the_cross_section": "With the coupling at Mg_Hf–S_O(-1) instead, HSE06 gives 4.6e-16 cm². An attractive centre often captures much faster through its hydrogen-like states.", "direct_multiphonon_cross_section_at_300_K_cm²": {"HSE06": 1.7e-17, "DD-r²SCAN": 1.6e-18, "HISS": 2e-18, "r²SCAN": 2.8e-16}, "its_range_among_the_hybrids_in_decades": 1.0, "in_HSE06": {"coupling_eV_per_u½Å": 0.0006, "coupling_taken_at": "Mg_Hf–S_O(0)", "Sommerfeld_factor_at_300_K": 15.0, "coefficient_at_300_K_cm³_per_s": 1.1e-10, "cross_section_cm²": {"150 K": 1.7e-17, "450 K": 2e-17}, "its_activation_energy_near_300_K_eV": 0.01}}, "agreement_between_methods": {"the_level_lies": {"in the gap's upper half": "HSE06, DD-r²SCAN and HISS", "in the gap's lower half": "r²SCAN"}, "the_lower_barrier_on_the_curves_is": {"the electron's": "HSE06 and HISS", "neither, within 0.05 eV or both too high": "DD-r²SCAN and r²SCAN"}, "the_electron's_capture_is": {"inverted": "HSE06, DD-r²SCAN, HISS and r²SCAN"}, "the_hole's_capture_is": {"inverted": "HSE06, DD-r²SCAN, HISS and r²SCAN"}, "range_of_λ_among_the_hybrids_as_percent_of_its_mean": 9}, "atoms_in_HSE06": {"orbital_that_takes_the_carrier": "By Löwdin's projections at x = 0.5 and one k-point, which can make like atoms differ, it has 44% on S1 (mostly p), 27% on O1 (mostly p) and 7% on Hf1 (mostly d), and 1% on the half of the atoms that is furthest from the defect.", "bonds_and_near_distances_that_change_most_Å_from_0_to_-1": ["O1–S1 1.682 → 2.310", "Hf1–S1 3.158 → 2.750", "Hf3–S1 2.667 → 2.878", "Hf5–S1 3.309 → 3.491", "Hf3–O1 2.195 → 2.055", "Hf4–S1 3.241 → 3.124"], "columns": "atom | place at x = 0, in Å from the defect's middle | move to x = 1, in Å | moments at x = 0 and 1, in μB | Bader charges likewise", "nearest_atoms": ["Mg1 | -0.71 1.39 0.13 | 0.03 0.02 0.14 | 0.00 0.01 | 1.75 1.75", "S1 | 0.21 -0.80 0.48 | -0.05 0.03 -0.38 | 0.00 0.43 | -0.17 -0.88", "O1 | 0.18 0.19 1.84 | -0.14 0.20 0.25 | 0.00 0.32 | -1.27 -1.21", "O2 | -1.39 2.47 -1.36 | 0.01 -0.04 0.04 | 0.00 0.00 | -1.46 -1.46", "O3 | 1.13 2.05 0.41 | 0.00 0.05 0.04 | 0.00 0.00 | -1.41 -1.41", "O4 | -1.81 2.53 1.32 | -0.03 0.04 0.03 | 0.00 0.00 | -1.45 -1.45", "Hf1 | -0.33 -1.27 -2.60 | 0.02 0.01 0.03 | 0.00 0.07 | 2.73 2.71", "Hf2 | 2.43 -1.74 -0.27 | -0.04 -0.01 -0.01 | 0.00 0.02 | 2.68 2.68", "O5 | 1.45 -2.21 -2.08 | 0.03 -0.05 -0.07 | 0.00 0.03 | -1.38 -1.37", "O6 | -1.80 -0.18 -1.62 | -0.11 -0.06 -0.08 | 0.00 0.01 | -1.41 -1.38", "O7 | -2.38 -0.23 1.21 | -0.03 0.02 -0.03 | 0.00 0.00 | -1.40 -1.41", "Hf3 | -1.18 -1.30 2.70 | 0.07 0.08 -0.06 | 0.00 0.00 | 2.74 2.76", "O8 | 0.91 0.27 -3.15 | 0.01 -0.01 -0.01 | 0.00 0.00 | -1.37 -1.37", "O9 | 1.19 -3.34 0.32 | 0.00 -0.01 0.01 | 0.00 0.01 | -1.35 -1.35", "Hf4 | -2.83 -1.60 -0.30 | 0.01 0.01 -0.02 | 0.00 0.00 | 2.78 2.78", "Hf5 | 1.88 1.44 2.25 | -0.07 -0.03 0.02 | 0.00 0.01 | 2.76 2.76"]}, "curves_in_HSE06": {"columns": "x | Q in u½Å | the cell's energy in eV above its own minimum, of Mg_Hf–S_O(0) | of Mg_Hf–S_O(-1). Brackets mark a point that the curve leaves out, as one charge's electrons are changing their state there or before it, and a dash one that wasn't obtained.", "points": ["-0.56 | -2.17 | 2.660 | –", "-0.45 | -1.71 | 1.449 | –", "-0.32 | -1.21 | 0.635 | (3.335)", "-0.20 | -0.78 | 0.234 | (2.734)", "0.00 | 0.00 | 0.000 | 1.881", "0.25 | 0.96 | 0.237 | 1.055", "0.50 | 1.92 | 0.777 | 0.456", "0.75 | 2.88 | 1.449 | 0.109", "1.00 | 3.84 | 2.149 | 0.000", "1.28 | 4.92 | 2.891 | 0.121", "1.63 | 6.26 | (3.692) | 0.562", "2.04 | 7.83 | – | 1.384", "2.42 | 9.31 | – | 2.743"]}, "host_crystal": {"primitive_cell_Å": ["5.1136 0.0000 -0.0068", "0.0000 5.1816 0.0000", "-0.8647 0.0000 5.2237"], "supercell_matrix": [[-1, 2, -1], [1, 2, 1], [2, -1, -1]], "nearest_image_Å": 12.4, "means_over_directions_in_r²SCAN": {"optical_permittivity": 4.55, "static_permittivity": 17.6, "mean_longitudinal_optical_phonon_meV": 83}, "masses_of_one_band_and_valley_in_HSE06": {"electron": {"density_of_states": 1.6, "harmonic_mean": 1.3}, "hole": {"density_of_states": 3.1, "harmonic_mean": 2.7}}}, "notes_on_the_results": {"notes_with_values_in_HSE06_unless_they_name_another_method": ["In Mg_Hf–S_O(0), S has left its site.", "At the other charge's structure Mg_Hf–S_O(0) has a lower electronic state than the one whose values are given: by 0.13 eV in DD-r²SCAN (net spin 0 μB) and 0.12 eV in HISS (net spin 0 μB).", "Mg_Hf–S_O(-1) is never the lowest charge (a negative U), by at least 0.52 eV: 0 and -2 are equal at 2.61 eV from the valence band's edge.", "When the lowest Mg_Hf–S_O(0) was given an electron, it relaxed to a state 0.34 eV above the lowest Mg_Hf–S_O(-1)."]}, "run_times": ["HSE06 relaxation and search for lower electronic states in our DFT code, 4 runs (144 atoms): 32 to 39 s each on one H100.", "HSE06 in our DFT code: both charges' relaxations, the points of both curves, and the searches for lower electronic states (144 atoms): 261 s on one H100.", "HSE06 relaxation of the perfect supercell, and band edges in the primitive cell, in our DFT code (144 atoms): 19 s on one H200.", "HSE06 electron–phonon couplings with the band edges in our DFT code (144 atoms): 164 s on one H100.", "DD-r²SCAN in our DFT code: both charges' relaxations, the points of both curves, and the searches for lower electronic states (144 atoms): 372 s on one H100.", "DD-r²SCAN relaxation of the perfect supercell, and band edges in the primitive cell, in our DFT code (144 atoms): 17 s on one H200.", "HISS in our DFT code: both charges' relaxations, the points of both curves, and the searches for lower electronic states (144 atoms): 424 s on one H100.", "HISS relaxation of the perfect supercell, and band edges in the primitive cell, in our DFT code (144 atoms): 49 s on one H200.", "r²SCAN in our DFT code: both charges' relaxations, the points of both curves, and the searches for lower electronic states (144 atoms): 1,528 s on 32 vCPUs (Intel Xeon 6975P-C).", "r²SCAN relaxation of the perfect supercell, and band edges in the primitive cell, in our DFT code (144 atoms): 20 s on 32 vCPUs (AMD EPYC)."]}